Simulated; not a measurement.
{"formula": "Mg5CdO6", "space_group": "C2/m", "property": "vacancy", "of": {"defect": "Mg vacancy", "site": ["Mg", "4h", 0, 0.1675, 0.5], "charge": 0}, "method": {"name": "r²SCAN supercell, relaxed in a fixed cell", "program": "dft", "known_error": "In 25 pure metals the vacancy's energy was 0.3 eV from the measured one on average and up to 1.1 eV off, and five vacancies other than O's in compounds with a gap were 0.2 to 1.1 eV too low; no alloy or metallic compound was checked, and of magnetic compounds only two oxides, whose O vacancies were 0.3 and 0.9 eV too high."}, "notes": ["It is in a supercell of 96 atoms that repeats every 10.6 Å.", "In the compound the chemical potential of Mg is at most its element's, and wherever it is lower, the vacancy costs less by as much.", "Only the neutral defect was calculated, though in a crystal with a gap a charged one may cost less.", "An element's sites are numbered in the order in which the structure lists them.", "The remaining notes are on the crystal's structure and ground state.", "The gap in r²SCAN is typically 20 to 30% too narrow, by our tests."], "caution": "Some of these results are doubtful; see the notes after them.", "values": {"formation_energy_with_its_atom_put_in_its_element_eV": 7.99, "the_same_with_no_atom_moved_eV": 9.64, "element_as": "hcp Mg (space group P6_3/mmc)", "change_of_net_moment_muB": null}, "structure": {"cell": {"a": 5.284, "b": 9.145, "c": 5.275, "beta": 109.63}, "sites": [["Mg", "2a", 0, 0, 0], ["Mg", "4g", 0, 0.3331, 0], ["Mg", "4h", 0, 0.1675, 0.5], ["Cd", "2d", 0, 0.5, 0.5], ["O", "4i", 0.2371, 0, 0.7657], ["O", "8j", 0.2373, 0.1761, 0.2434]], "relaxed_in": "r²SCAN", "starting_structure": "a calculated one from the Alexandria database"}, "ground_state": {"method": "r²SCAN", "program": "dft", "energy_above_hull_meV_per_atom": 55, "magnetic_order": "none"}, "notes_on_the_results": {"notes": ["Of the sites that DFT relaxed, the cheapest is Mg3.", "Relaxing moves the nearest atoms: 6 O by 0.18 Å outwards on average.", "It has no moment. A state with 1.7 μB lies 0.04 eV lower in this cell. It was set aside, since it lies higher once each has its estimated correction for band filling. That estimate is rough for such a vacancy, so its moment is unsure. The crystal's gap in r²SCAN is 3.66 eV, and the vacancy leaves 2.0 holes in the valence band or near it. Electrons or holes crowd the band of so small a cell, and an estimate of that, 0.32 eV, has been taken off the energy. Even so, the vacancy's energy can lie 0.5 eV from a lone one's.", "Many real oxides, nitrides and halides trap a hole on one or two anions beside a cation's vacancy, and a functional without exact exchange tends to spread it. So such a vacancy's empty levels may lie much deeper in the gap, and nothing here shows that it is a shallow acceptor.", "A learned potential (PET-OMat) gave DFT its first guesses, and found no other low minimum by pushing the atoms around this vacancy. 12 further starting structures for DFT had a new bond between two of the vacancy's anions. Those gave no clearly lower form. Also relaxed: Mg2 from its first guess, 0.05 eV higher (its largest move is O's 0.18 Å); Mg1 from its first guess, 0.19 eV higher (its largest move is O's 0.17 Å); Mg2 from a starting structure with bonded anions, 1.49 eV higher (its largest move is O's 0.68 Å and its shortest new contact is O–O at 1.58 Å); Mg3 from a starting structure with bonded anions, 1.49 eV higher; Mg3 from a starting structure with bonded anions, 1.53 eV higher; Mg3 from a starting structure with bonded anions, 1.71 eV higher; Mg2 from a starting structure with bonded anions, 1.77 eV higher; Mg3 from a starting structure with bonded anions, 1.78 eV higher; Mg1 from a starting structure with bonded anions, 1.81 eV higher; Mg2 from a starting structure with bonded anions, 1.83 eV higher; Mg1 from a starting structure with bonded anions, 1.86 eV higher; Mg1 from a starting structure with bonded anions, 2.09 eV higher."]}, "run_times": {"this_property": ["The learned potential PET-OMat, relaxations of a supercell with a vacancy (95 atoms, 3 defect positions): 65 s on 16 vCPUs (AMD EPYC).", "r²SCAN relaxation in a fixed cell, 21 runs (6 k-points): from 19 s (95 atoms, 4 steps) to 97 s (95 atoms, spin-polarised, 5 steps) on 16 vCPUs, summing to 17 min.", "r²SCAN single point, 35 runs (95 atoms): from 9 s (6 k-points) to 76 s (6 k-points, spin-polarised) on 16 vCPUs, summing to 20 min.", "r²SCAN single point, 2 runs (12 atoms): 4 s (48 k-points) and 9 s (6×6×6 k-mesh) on 4 vCPUs (Intel Xeon).", "r²SCAN single point, 2 runs (95 atoms, 6 k-points, spin-polarised): 2.1 to 4.1 min each on 4 vCPUs (Intel Xeon).", "Together these used 11 vCPU-hours.", "Its runs, timed or not, include those on the perfect crystal, but not any shared ones behind its element's energy."]}}